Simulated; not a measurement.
{"formula": "BaCaPd4Sn2", "space_group": "P-6m2", "property": "plasma frequency and Fermi velocity", "method": {"name": "r²SCAN", "program": "The DFT code and BoltzTraP2 26.3.1", "known_error": "In our tests on 28 metals, its plasma frequencies missed the measured ones by 13% in the median and were mostly too high, most of all in the magnets Fe and FeSn, at 1.7 and 2.6 times the measured."}, "notes": ["BoltzTraP2 interpolated the bands from 1540 irreducible k-points. The sums over the Fermi surface are at 300 K, without spin–orbit coupling. The plasma frequency is Drude's, unscreened. All electrons are taken to have one mean free path λ, which isn't calculated. Correlations that make electrons heavier are left out."], "values": {"plasma_frequency_eV": 5.07, "rms_fermi_velocity_1e5_m_per_s": 6.52, "resistivity_times_mean_free_path_1e-16_ohm_m2": 13.6, "lowest_plasma_frequency_eV": 1.76, "highest_plasma_frequency_eV": 6.08, "resistivity_times_mean_free_path_along_best_axis_1e-16_ohm_m2": 9.74, "resistivity_times_mean_free_path_along_worst_axis_1e-16_ohm_m2": 68.8}, "structure": {"cell": {"a": 4.604, "c": 10.27}, "sites": [["Ba", "1a", 0, 0, 0], ["Ca", "1d", "1/3", "2/3", 0.5], ["Pd", "2g", 0, 0, 0.3243], ["Pd", "2h", "1/3", "2/3", 0.2191], ["Sn", "2i", "2/3", "1/3", 0.2727]], "relaxed_in": "r²SCAN", "starting_structure": "a calculated one from the Open Quantum Materials Database"}, "ground_state": {"method": "r²SCAN", "program": "dft", "energy_above_hull_meV_per_atom": 34, "magnetic_order": "none"}, "notes_on_the_results": {"notes": ["The plasma frequency is 6.08 eV in the ab plane and 1.76 along c, with a root mean square of 5.07. On their own k-mesh, these sums have 0.54 states per eV and atom at the Fermi level.", "The resistivity times λ is 9.74 × 10⁻¹⁶ Ω m² in the ab plane and 68.8 along c, with a harmonic mean of 13.6."]}, "run_times": {"this_property": ["r²SCAN single point with band energies, 2 runs (8 atoms, 324 k-points): 23 s (bands at 42 k-points) and 36 s (bands at 96 k-points) on 4 vCPUs (AMD EPYC).", "r²SCAN single point with band energies, 8 runs (8 atoms, 324 k-points): from 20 s (bands at 560 k-points) to 31 s (bands at 320 k-points) on 16 vCPUs (AMD EPYC), summing to 3.4 min.", "BoltzTraP2, band interpolation and Boltzmann transport, 5 runs (8 atoms, 5 bands): from 8 s (96 irreducible k-points) to 30 s (1,540 irreducible k-points) on 4 vCPUs (Intel Xeon), summing to 71 s.", "Together these used 63 vCPU-minutes."]}}